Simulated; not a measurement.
{"formula": "BiPtS", "space_group": "P2_13", "property": "plasma frequency and Fermi velocity", "method": {"name": "r²SCAN", "program": "The DFT code and BoltzTraP2 26.3.1", "known_error": "In our tests on 28 metals, its plasma frequencies missed the measured ones by 13% in the median and were mostly too high, most of all in the magnets Fe and FeSn, at 1.7 and 2.6 times the measured."}, "notes": ["BoltzTraP2 interpolated the bands from 152 irreducible k-points. The sums over the Fermi surface are at 300 K, without spin–orbit coupling. The plasma frequency is Drude's, unscreened. All electrons are taken to have one mean free path λ, which isn't calculated. Correlations that make electrons heavier are left out."], "values": {"plasma_frequency_eV": 2.93, "rms_fermi_velocity_1e5_m_per_s": 3.66, "resistivity_times_mean_free_path_1e-16_ohm_m2": 24.1}, "structure": {"cell": {"a": 6.353}, "sites": [["Bi", "4a", 0.3722, 0.3722, 0.3722], ["Pt", "4a", 0.0184, 0.0184, 0.0184], ["S", "4a", 0.6146, 0.6146, 0.6146]], "relaxed_in": "r²SCAN", "starting_structure": "a calculated one, made by putting other elements into a structure from the Materials Project or the Crystallography Open Database and relaxing it with the learned potential PET-OMat"}, "ground_state": {"method": "r²SCAN", "program": "dft", "energy_above_hull_meV_per_atom": 57, "magnetic_order": "none"}, "notes_on_the_results": {"notes": ["On their own k-mesh, these sums have 0.53 states per eV and atom at the Fermi level."]}, "run_times": {"this_property": ["r²SCAN single point with band energies (12 atoms, 250 k-points, bands at 35 k-points): 27 s on 4 vCPUs (AMD EPYC).", "r²SCAN single point with band energies, 4 runs (12 atoms, 250 k-points): from 17 s (bands at 60 k-points) to 37 s (bands at 320 k-points) on 16 vCPUs (AMD EPYC), summing to 1.8 min.", "BoltzTraP2, band interpolation and Boltzmann transport, 3 runs (12 atoms, 4 bands): from 5 s (35 irreducible k-points) to 5 s (152 irreducible k-points) on 4 vCPUs (AMD EPYC), summing to 15 s.", "Together these used 31 vCPU-minutes."]}}